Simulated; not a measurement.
{"formula": "CaHf2Zn9", "space_group": "R-3m", "property": "magnetic ground state among collinear orders", "method": {"name": "r²SCAN", "program": "dft", "known_error": "On metals with no moment on V to Ni or in an f shell in our tests, it told rightly whether a magnet has a net moment or is an antiferromagnet in 4 of 7, gave moments to 7 of 18 that have no magnetic order, and made weak magnets' moments several times too large. Its competing phases and elements may have used any of our builds. Put on one zero, their energies agreed within 0.13 meV per atom in nine of ten, but about one magnetic run in fifty ended in another state."}, "notes": ["The moments are spins alone, and a site's is that within a sphere whose radius is about 0.4 of its atom's shortest bond.", "The values with spin–orbit coupling rest on a further run, with no atom moved and the spins started along c. All the others leave it out.", "r²SCAN can give a metal moments that are too large, or that the real one lacks, and can choose the wrong order."], "caution": "Some of these results are doubtful; see the notes after them.", "structure": {"cell": {"a": 5.225, "c": 25.005}, "sites": [["Ca", "3a", 0, 0, 0], ["Hf", "6c", 0, 0, 0.1457], ["Zn", "3b", 0, 0, 0.5], ["Zn", "6c", 0, 0, 0.3352], ["Zn", "18h", 0.1631, 0.8369, 0.2479]], "relaxed_in": "r²SCAN", "starting_structure": "a calculated one from the Alexandria database"}, "values": {"magnetic_order": "ferromagnetic", "kind_of_order_is_decided_in_this_method": true, "net_moment_μB_per_formula_unit": 1.47, "magnetisation_T": 0.087, "site_moments_μB": {"Hf": 0.39}, "spin_polarisation_at_fermi_level_percent": -10, "with_spin_orbit": {"sizes_of_spin_moments_μB": {"Hf": 0.4}, "net_spin_moment_μB_per_formula_unit": 1.57}, "without_it_on_the_same_k_points": {"sizes_of_spin_moments_μB": {"Hf": 0.41}, "net_spin_moment_μB_per_formula_unit": 1.61}, "list_of_orders": [{"order": "parallel spins", "energy_meV_per_magnetic_atom": 0}, {"order": "spins opposed in none of the Hf–Hf pairs at 3.19 Å and all at 7.28 Å", "energy_meV_per_magnetic_atom": 10.6}, {"order": "spins opposed in 1/6 of the Hf–Hf pairs at 3.19 Å and all at 7.28 Å", "energy_meV_per_magnetic_atom": 11.7}, {"order": "spins opposed in 1/3 of the Hf–Hf pairs at 3.19 Å and all at 7.28 Å", "energy_meV_per_magnetic_atom": 19.1}]}, "ground_state": {"method": "r²SCAN", "program": "dft", "energy_above_hull_meV_per_atom": 7}, "notes_on_the_results": {"notes": ["By their coarse meshes of k-points, the list's energies can be several meV off.", "The polarisation is averaged over about 0.1 eV, and is negative since it favours the minority spin.", "This is the lowest state found from ten collinear starts. The list's distances and energies, per Hf, are from rougher runs with fewer k-points, on the structure relaxed from parallel spins. With the two compared states relaxed and with the full k-points, the best other state lies 7.7 meV per Hf higher. The list leaves out further states, from +24 up."]}}